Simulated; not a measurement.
{"formula": "ScZrPd14", "space_group": "P4/mmm", "property": "relaxed structure and formation energy", "method": {"name": "r²SCAN", "program": "dft", "known_error": "On alloys and other crystals with few anions or none in our tests, it missed measured formation enthalpies by 0.05 eV per atom and volumes by 1.5% on average. Its competing phases and elements may have used any of our builds. Put on one zero, their energies agreed within 0.13 meV per atom in nine of ten, but about one magnetic run in fifty ended in another state."}, "notes": ["A learned potential took the relaxation's first steps, and DFT finished it. No distortion of lower symmetry was looked for, except any that an order of spins or orbitals brings, so the crystal may be unstable against one.", "The hull is built from a list of measured and predicted phases of these elements, in the same method. Most of those were relaxed by a learned potential and then loosely by DFT, which in a few left the potential's cell as it was.", "In our tests the cohesive energies of 22 transition metals missed by 0.4 eV per atom on average, and a compound carries its elements' errors in proportion.", "The states at the Fermi level are averaged over about 0.1 eV.", "A label such as Pd1 counts that element's sites, in the structure's order.", "The formation energy is relative to hcp Sc (ferromagnetic in r²SCAN, unlike the real metal; the moments lower that metal by about 40 meV per Sc atom), ω-Zr (lower in r²SCAN than its usual form) and fcc Pd (ferromagnetic in r²SCAN, unlike the real metal; the moments lower that metal by about 10 meV per Pd atom).", "Our list of phases has no other structure of this formula, so none was compared."], "structure": {"cell": {"a": 5.59, "c": 7.898}, "sites": [["Sc", "1a", 0, 0, 0], ["Zr", "1c", 0.5, 0.5, 0], ["Pd", "1b", 0, 0, 0.5], ["Pd", "1d", 0.5, 0.5, 0.5], ["Pd", "2e", 0, 0.5, 0.5], ["Pd", "2f", 0, 0.5, 0], ["Pd", "8r", 0.2503, 0.2503, 0.2496]], "relaxed_in": "r²SCAN", "before_relaxation": {"source": "a calculated one from the Alexandria database", "space_group": "P4/mmm", "cell": {"a": 5.658, "c": 7.939}, "sites": [["Sc", "1a", 0, 0, 0], ["Zr", "1c", 0.5, 0.5, 0], ["Pd", "1b", 0, 0, 0.5], ["Pd", "1d", 0.5, 0.5, 0.5], ["Pd", "2e", 0, 0.5, 0.5], ["Pd", "2f", 0, 0.5, 0], ["Pd", "8r", 0.2502, 0.2502, 0.2499]]}}, "values": {"formation_energy_eV_per_atom": -0.448, "energy_above_hull_meV_per_atom": 29, "cohesive_energy_eV_per_atom": 4.64, "band_gap_eV": 0.0, "states_at_fermi_level_per_eV_per_atom": 0.85, "unenhanced_sommerfeld_coefficient_mJ_per_K2_per_mol_of_atoms": 2.01, "density_g_per_cm3": 10.94, "volume_Å3_per_atom": 15.43, "magnetic_order": "none", "dimensions_of_bonding": 3, "is_polar": false, "nearest_neighbours_Å": {"Pd–Pd": 2.79, "Sc–Pd": 2.79, "Zr–Pd": 2.79}, "neighbours": {"Sc": "12 Pd (8 at 2.79 and 4 at 2.80 Å) [cuboctahedron]", "Zr": "12 Pd (8 at 2.79 and 4 at 2.80 Å) [cuboctahedron]", "Pd1, Pd2 and Pd3": "12 Pd at 2.79 to 2.80 Å [cuboctahedron]", "Pd4": "8 Pd at 2.79 Å, 2 Sc at 2.80 Å and 2 Zr at 2.80 Å [cuboctahedron]", "Pd5": "1 Zr at 2.79 Å, 10 Pd (5 at 2.79 and 5 at 2.80 Å) and 1 Sc at 2.79 Å [cuboctahedron]"}, "shortest_distances_of_other_pairs_Å": {"Sc–Zr": 3.95}, "lowest_mixture_of_other_formulas": [{"formula": "ZrPd8", "space_group": "I4/mmm", "share_of_atoms": 0.562, "formation_energy_eV_per_atom": -0.439, "structure_is_by_analogy": true}, {"formula": "ScPd5", "space_group": "Cmmm", "share_of_atoms": 0.25, "formation_energy_eV_per_atom": -0.607, "structure_is_from": "OQMD"}, {"formula": "ScPd8", "space_group": "I4/mmm", "share_of_atoms": 0.188, "formation_energy_eV_per_atom": -0.417, "structure_is_from": "Alexandria"}], "energy_above_that_mixture_meV_per_atom": 29}, "notes_on_the_results": {"notes": ["No lower state came from starting with parallel or opposed spins."]}, "run_times": {"relaxation_and_ground_state": ["The learned potential PET-MAD, first guess at the structure, which DFT may not use (16 atoms): 13 s on 4 vCPUs (Intel Xeon).", "r²SCAN single point, 19 runs (16 atoms): from 25 s (36 k-points, spin-polarised) to 78 s (150 k-points, spin-polarised, light settings) on 4 vCPUs (Intel Xeon), summing to 15 min.", "r²SCAN single point, 2 runs (16 atoms): 6 s (150 k-points, spin-polarised, light settings) and 26 s (864 k-points) on 16 vCPUs.", "r²SCAN relaxation (16 atoms, 150 k-points, 4 steps): 19 s on 16 vCPUs (Intel Xeon).", "r²SCAN single point with band energies (16 atoms, 245 k-points, bands at 100 k-points): 9 s on 16 vCPUs (AMD EPYC).", "Together these used 79 vCPU-minutes."]}}